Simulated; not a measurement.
{"formula": "MgTa2O6", "space_group": "P4_2/mnm", "property": "point defect", "of": {"defect": "Cr on Mg's site"}, "method": {"name": "HSE06 supercell at one k-point, with the atoms held where r²SCAN left them after a search in PBEsol, and corrected for its size", "program": "VASP 6.6.1, with our DFT code for the band gap and the permittivities, and pydefect 0.10.1 for the correction", "known_error": "Twelve levels of V to Ni in five semiconductors, none an oxide or halide, lay 0.2 eV too near the valence band on average and up to 0.75."}, "notes": ["Charges from +4 to −2 were calculated, in a supercell of 90 atoms whose images lie 10.3 Å apart. There, at one mean-value k-point, away from Γ, VASP relaxed 45 defect structures with PBEsol, and then, with r²SCAN, the best at each charge that the defect held. A relaxation stops, often at its first step in the second functional, once it is predicted to gain under 4 meV more in the first or 8 meV in the second, and that gain is counted. One that runs out of steps may have up to 50 meV left. The size correction (after Kumagai and Oba) uses a static permittivity of 31 to 32 by axis.", "Only the nearest neighbours are listed, so longer bonds may be left out.", "In such a compound of Ta, HSE06's gap may be too wide as well as too narrow, and the levels' depths err with it.", "The remaining notes are on the crystal's structure and ground state.", "A real form can lie above another if it is made at high pressure or temperature. DFT can also misrank two forms, as r²SCAN puts rutile above anatase, and hcp Co above bcc.", "In a wide-gap oxide of Ti, V, Nb, Ta, Mo or W, the gap in r²SCAN is typically 0 to 15% below the measured edge of absorption, by our tests."], "caution": "Some of these results are doubtful; see the notes after them.", "structure": {"cell": {"a": 4.724, "c": 9.191}, "sites": [["Mg", "2a", 0, 0, 0], ["Ta", "4e", 0, 0, 0.3322], ["O", "4f", 0.3106, 0.3106, 0], ["O", "8j", 0.2977, 0.2977, 0.3244]], "relaxed_in": "r²SCAN", "starting_structure": "a measured one from the Crystallography Open Database"}, "values": {"host_band_gap_eV": 4.4, "stable_charges": [3, 2, 1, 0], "transition_levels": [{"charges": "+3/+2", "above_valence_band_eV": 0.33, "below_conduction_band_eV": 4.07}, {"charges": "+2/+1", "above_valence_band_eV": 0.78, "below_conduction_band_eV": 3.63}, {"charges": "+1/0", "above_valence_band_eV": 4.03, "below_conduction_band_eV": 0.38}]}, "ground_state": {"method": "r²SCAN", "program": "our DFT code", "energy_above_hull_meV_per_atom": 6, "magnetic_order": "none"}, "notes_on_the_results": {"notes": ["VASP then ran HSE06 on five of the defect's structures and on the perfect cell, with the atoms held. Those are the states that were stable in r²SCAN or might become so, and the hybrid hasn't tested any other charge. The valence-band top is the perfect cell's highest level, moved by r²SCAN's step from its k-point to the true top, and the gap of 4.4 eV is HSE06's by our DFT code. These values leave out spin–orbit coupling, which hardly changes the ground state's gap.", "As the Fermi level rises through the gap, the defect's charge goes from +3 to +2, then +1, then 0. (+3/+2) lies 0.33 eV above the valence-band top and 4.07 eV below the conduction-band bottom. (+2/+1) lies 0.78 eV above the valence-band top and 3.63 eV below the conduction-band bottom. (+1/0) lies 4.03 eV above the valence-band top and 0.38 eV below the conduction-band bottom. No negative state was found to be stable in the gap.", "Counting from the valence-band top, the study from r²SCAN's energies, in the same gap, has (+4/+3) at 0.46 eV; (+3/+2) at 0.89 eV; (+2/+1) at 1.24 eV; (+1/0) at 3.95 eV.", "At a charge of +3, with one unpaired electron and 77% of the atoms' spin on one Cr, it has 6 O at 1.72 to 2.21 Å, where Mg had 6 O at 2.08 to 2.11 Å. At a charge of +2, with two unpaired electrons and 90% of the atoms' spin on one Cr, it has 6 O at 1.90 to 1.99 Å, where Mg had 6 O at 2.08 to 2.11 Å. At a charge of +1, with three unpaired electrons and 98% of the atoms' spin on one Cr, it has 6 O at 2.01 Å, where Mg had 6 O at 2.08 to 2.11 Å. At a charge of 0, with four unpaired electrons and 87% of the atoms' spin on one Cr, it has 6 O at 2.03 to 2.07 Å, where Mg had 6 O at 2.08 to 2.11 Å.", "At a charge of +3, HSE06 leaves a force of 1.2 eV/Å, net of any in the perfect cell, on an atom, so that state might gain up to some tenths of an eV by relaxing.", "At a charge of +2 and 0 at least one starting structure didn't settle, or rearranged the whole cell, and is left out. Where Cr has a partly filled d or f shell, its levels are less sure, since its structures and spins are r²SCAN's, and a hybrid too can misplace such a shell.", "The remaining notes are on the crystal's structure and ground state.", "The crystal lies 6 meV per atom above another structure of this formula, one built by analogy with a form of CdTa₂O₆, in space group Pbcn."]}, "run_times": {"this_property": ["Our DFT code, r²SCAN single point (18 atoms, 75 k-points): 5 s on 4 vCPUs (Intel Xeon 6975P-C).", "Our DFT code, HSE06 single point with band energies (18 atoms, 32 k-points, bands at 1 k-point): 23 s on 16 vCPUs (AMD EPYC).", "Our DFT code, r²SCAN single point with band energies (18 atoms, 108 k-points, bands at 4 k-points): 11 s on 4 vCPUs (AMD EPYC).", "Our DFT code, r²SCAN DFPT Γ-point phonons, permittivity and Born charges with their ground state (18 atoms, 75 k-points, further k-points of its own for the field's response): 22 s on 16 vCPUs (AMD EPYC).", "pydefect, finite-size charge corrections, 39 runs: 2 to 4 s each on 4 vCPUs, summing to 94 s.", "Its runs, timed or not, include those on the perfect crystal, and the semilocal search for the defect's structures."]}}